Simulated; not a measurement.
{"formula": "BaRhPuO6", "space_group": "P-31c", "property": "relaxed structure and formation energy", "method": {"name": "r²SCAN+U (U = 1 eV on Pu)", "program": "dft", "known_error": "On 18 oxides and halides of Np and Pu in our tests, each left out of the fit of its elements' energies, it missed measured formation enthalpies by 0.04 eV per atom on average, but, partly against estimated enthalpies, it put some halides 0.05 to 0.27 too low."}, "notes": ["A learned potential took the relaxation's first steps, and DFT finished it. No distortion of lower symmetry was looked for, except any that an order of spins or orbitals brings, so the crystal may be unstable against one.", "The values with spin–orbit coupling rest on a further run, with no atom moved and the spins started along c. All the others leave it out.", "The hull is built from a list of measured and predicted phases of these elements, in the same method. Most of those were relaxed by a learned potential and then loosely by DFT, which in a few left the potential's cell as it was.", "The energies of the metals with a U, and of O₂, F₂ and Cl₂, each have a shift that is fitted to measured formation enthalpies.", "The density takes Pu's mass number as 244.", "The formation energy is relative to bcc Ba, fcc Rh, Pu's fitted energy and O₂'s fitted energy.", "Our list of phases has no other structure of this formula, so none was compared.", "The moments on plutonium are the spins alone, without the orbital moment, which opposes the spin and is usually as large or larger. The real moments on plutonium, and their order, may be quite different, or they may vanish.", "Plutonium has no stable isotope, so this crystal is radioactive.", "The formation energy isn't corrected for spin–orbit coupling.", "In our tests on NpO₂ and PuO₂, the gap in r²SCAN+U was 0.9 to 1.4 eV too narrow (against the measured gaps in McCleskey et al., J. Appl. Phys. 113, 013515, 2013).", "With spin–orbit coupling a gap in r²SCAN+U is usually too narrow, so it needn't be nearer the real one than the gap without.", "r²SCAN+U can choose the wrong magnetic order, or give one to a crystal that really has none."], "caution": "Some of these results are doubtful; see the notes after them.", "structure": {"cell": {"a": 5.249, "c": 11.997}, "sites": [["Ba", "2b", 0, 0, 0], ["Rh", "2c", "1/3", "2/3", 0.25], ["Pu", "2d", "2/3", "1/3", 0.25], ["O", "12i", 0.0018, 0.3633, 0.1554]], "relaxed_in": "r²SCAN+U (U = 1 eV on Pu)", "before_relaxation": {"source": "a calculated one from the Alexandria database", "space_group": "P-31c", "cell": {"a": 5.317, "c": 12.08}, "sites": [["Ba", "2b", 0, 0, 0], ["Rh", "2c", "1/3", "2/3", 0.25], ["Pu", "2d", "2/3", "1/3", 0.25], ["O", "12i", 0.0006, 0.3655, 0.1547]]}}, "values": {"formation_energy_eV_per_atom": -2.222, "energy_above_hull_meV_per_atom": 127, "band_gap_eV": 0.77, "gap_is_direct": false, "least_direct_gap_eV": 0.9, "density_g_per_cm3": 6.73, "volume_Å3_per_atom": 15.9, "magnetic_order": "antiferromagnetic", "kind_of_order_is_decided_in_this_method": false, "net_moment_μB_per_formula_unit": 0.0, "band_gap_with_spin_orbit_eV": 0.66, "dimensions_of_bonding": 3, "is_polar": false, "nearest_neighbours_Å": {"Rh–O": 2.02, "Pu–O": 2.03, "Ba–O": 2.66}, "neighbours": {"Ba": "6 O at 2.66 Å [BaO₆ octahedron, angles 76 to 104°]", "Rh": "6 O at 2.02 Å [RhO₆ octahedron, angles 84 to 94°]", "Pu": "6 O at 2.03 Å [PuO₆ octahedron, angles 83 to 94°]", "O": "1 Rh at 2.02 Å, 1 Pu at 2.03 Å and 1 Ba at 2.66 Å"}, "shortest_distances_of_other_pairs_Å": {"Rh–Pu": 3.03}, "lowest_mixture_of_other_formulas": [{"formula": "BaPuO4", "space_group": "Pbcm", "share_of_atoms": 0.667, "formation_energy_eV_per_atom": -2.996, "structure_is_by_analogy": true}, {"formula": "RhO2", "space_group": "P4_2/mnm", "share_of_atoms": 0.333, "formation_energy_eV_per_atom": -1.055, "structure_is_from": "the Materials Project"}], "energy_above_that_mixture_meV_per_atom": 127}, "notes_on_the_results": {"notes": ["Through its 6 O, Ba shares corners with 6 Rh and 6 Pu. Through its 6 O, Rh shares edges with 3 Pu, and corners with 6 Ba. Through its 6 O, Pu shares edges with 3 Rh, and corners with 6 Ba.", "The magnetic order is undecided, since the lowest states are too close to rank with confidence.", "Occupations of the f shells' natural orbitals, out of 1 for each spin, with U = 1 eV on Pu: Pu, majority 0.99, 0.57 × 2, 0.49, 0.25 × 2, 0.24 and minority 0.33 × 2, 0.32, 0.17 × 3, 0.01. These 5f orbitals are found without spin–orbit coupling, which would mix them, so the real states are combinations of them.", "The electrons with a U may settle in several states, and this is the lowest that a search found in this cell.", "The band gap is indirect, from Γ to M. The least direct gap lies at Γ."]}, "run_times": {"relaxation_and_ground_state": ["The learned potential PET-OMat, first guess at the structure, which DFT may not use (18 atoms): 11 s on 4 vCPUs (AMD EPYC).", "r²SCAN+U single point, 9 runs (18 atoms): from 27 s (75 k-points, light settings) to 89 s (75 k-points, spin-polarised, light settings) on 4 vCPUs (Intel Xeon), summing to 8.6 min.", "r²SCAN+U single point, 8 runs (spin-polarised): from 38 s (18 atoms, 196 k-points) to 60 s (18 atoms, 192 k-points) on 16 vCPUs, summing to 6.3 min.", "r²SCAN+U search for the lowest filling of the orbitals, 2 runs (18 atoms, 12 k-points, spin-polarised, light settings): 30 s to 3.8 min each on 4 vCPUs (Intel Xeon).", "r²SCAN+U relaxation (18 atoms, 75 k-points, spin-polarised, 5 steps): 72 s on 16 vCPUs (Intel Xeon).", "r²SCAN+U single point with band energies, 2 runs (18 atoms, 196 k-points, spin-polarised): 75 s (bands at 30 k-points) and 1.8 min (bands at 70 k-points) on 16 vCPUs (Intel Xeon).", "r²SCAN+U single point with band energies (18 atoms, 48 k-points, bands at 11 k-points, spin-polarised): 1.8 min on 4 vCPUs (Intel Xeon).", "r²SCAN+U+SOC single point with band energies, 2 runs (18 atoms, 48 k-points): 4.9 min (bands at 11 k-points) and 16 min (with a search for the band edges over many further k-points) on 16 vCPUs (Intel Xeon).", "Together these used 9.4 vCPU-hours."]}}